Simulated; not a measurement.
{"formula": "Ba2Si", "space_group": "Pnma", "property": "point defect", "of": {"defect": "interstitial H"}, "method": {"name": "r²SCAN supercell at one k-point, searched from several starting structures in PBEsol, corrected for its size, and set against HSE06's band edges", "program": "VASP 6.6.1, with our DFT code for the band edges and the permittivity, and pydefect 0.10.1 for the correction", "known_error": "Hydrogen's levels were 0.07 eV from measured ones on average in eight semiconductors; formation energies were 0.5 eV off for Schottky and Frenkel pairs, nearly all in halides, and a like calculation of neutral oxygen vacancies was 0.8 eV off."}, "notes": ["H₂ is taken as no richer than at 1000 K and 1 bar, and all else is at 0 K.", "Only its likeliest places were calculated, so a lower one may have been missed. Only the nearest neighbours are listed, so longer bonds may be left out."], "caution": "Some of these results are doubtful; see the notes after them.", "structure": {"cell": {"a": 8.465, "b": 5.411, "c": 10.121}, "sites": [["Ba", "4c", 0.0189, 0.25, 0.1715], ["Ba", "4c", 0.1464, 0.25, 0.5835], ["Si", "4c", 0.2492, 0.25, 0.9003]], "relaxed_in": "r²SCAN", "starting_structure": "a calculated one from the Materials Project"}, "values": {"host_band_gap_eV": 0.3, "stable_charges": [1, 0], "transition_levels": [{"charges": "+1/0", "above_valence_band_eV": 0.3, "below_conduction_band_eV": 0.0, "kind": "shallow donor"}], "formation_energy_with_fermi_level_at_valence_band_top_eV": {"+1": 0.32, "0": 0.62, "-1": 0.94}, "formation_energy_with_fermi_level_in_mid_gap_eV": 0.47, "growth_for_these_energies": {"favours_the_defect": "most", "chemical_potentials_from_elements_at_0_K_eV": {"H": -0.82}, "in_equilibrium_with": ["solid BaH₂ from the Materials Project", "solid Ba₃Si₂ (structure by analogy)"]}}, "ground_state": {"method": "r²SCAN", "program": "our DFT code", "energy_above_hull_meV_per_atom": 0, "magnetic_order": "none"}, "notes_on_the_results": {"notes": ["Charges from +1 to −1 were calculated, in a supercell of 48 atoms whose images lie 13.2 Å apart. There, at one mean-value k-point, away from Γ, VASP relaxed twelve defect structures with PBEsol, and then, with r²SCAN, the best at each charge that the defect held. A relaxation stops, often at its first step in the second functional, once it is predicted to gain under 4 meV more in the first or 8 meV in the second, and that gain is counted. One that runs out of steps may have up to 50 meV left. The size correction (after Kumagai and Oba) uses a static permittivity of 26 to 39 by axis, from our DFT code's perturbation theory with r²SCAN. That functional gives this crystal a direct gap of only 0.16 eV, so the permittivity is a rough one, from a coarse k-mesh that avoids the points of high symmetry.", "Aligned by the mean electrostatic potential, HSE06's valence-band top lies 0.18 eV below r²SCAN's, and its conduction-band bottom level with r²SCAN's, whose gap is 0.13 eV with the supercell's settings. Unless it is said below, a deep level stays put while those edges move, so its depth changes by that edge's shift.", "The level (+1/0) is shallow: no deeper state of its electron was found by a search that began in PBEsol, and a hydrogen-like model with a calculated band mass of 0.27 free-electron masses binds it by under 0.01 eV. No negative state was found to be stable in the gap (though the crossing (+1/−1) lies only 0.01 eV inside the conduction band).", "At a charge of +1, it has 1 Si at 1.59 Å.", "At a charge of −1 it or the atoms near it can rearrange, but the best such structure that was found misses being stable by 0.02 eV where it comes nearest: it has 4 Ba at 2.44 to 2.58 Å.", "From H₂ gas at 1000 K and 1 bar, whatever else that would form, H⁺ costs 0.21 eV with the Fermi level at the valence-band top.", "The remaining notes are on the crystal's structure and ground state.", "In r²SCAN, a gap as narrow as this crystal's is often half the real one, or less."]}, "run_times": {"this_property": ["Our DFT code, r²SCAN single point, 2 runs (12 atoms): 10 s (24 k-points) and 18 s (90 k-points) on 4 vCPUs (Intel Xeon).", "Our DFT code, HSE06 single point with band energies, 2 runs (12 atoms, 32 k-points): 69 s (bands at 2 k-points) and 92 s (bands at 4 k-points) on 32 vCPUs (Intel Xeon).", "Our DFT code, r²SCAN single point with band energies (12 atoms, 54 k-points, bands at 4 k-points): 15 s on 4 vCPUs (Intel Xeon).", "Our DFT code, r²SCAN DFPT permittivity and Born charges with their ground state (12 atoms, 24 k-points): 3.1 min on 16 vCPUs (Intel Xeon).", "Our DFT code, r²SCAN DFPT Γ-point phonons with their ground state (12 atoms, 24 k-points): 5.2 min on 16 vCPUs (Intel Xeon).", "pydefect, finite-size charge corrections, 12 runs: 2 to 4 s each on 4 vCPUs (Intel Xeon), summing to 29 s.", "Its runs, timed or not, include those on the perfect crystal, and any on an element, but not those behind its hull of competing phases."]}}